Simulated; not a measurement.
{"formula": "Ca2LaTaN4", "space_group": "Pmn2_1", "property": "dielectric response", "method": {"name": "r²SCAN perturbation theory, at 0 K", "program": "dft", "known_error": "In our tests against measurements, in r²SCAN, electronic permittivities over 5, in transition metals' compounds, were typically 16% too high (12 crystals), and static ones under 20 in those compounds were 13% off (10, mostly measured at room temperature)."}, "notes": ["The indices and the reflectance, at normal incidence, hold well below the gap and above the vibrations, and the polarisability is by Clausius and Mossotti's relation. A single permittivity is a mean over directions, and the single index and the reflectance follow from the mean electronic permittivity. The principal indices are listed lowest first, and the birefringence is their spread.", "Tensors have x along a and y in the plane of a and b, and a Born tensor is that of the atom at its site's listed position, with a row for each direction of the field. An element's sites are numbered in the structure's order.", "The listed frequencies are harmonic, at Γ and transverse, with each degenerate set given once. Stability away from Γ wasn't calculated.", "The static permittivity is for a cell that keeps its shape, so it leaves out any part from a piezoelectric strain.", "The values leave out spin–orbit coupling.", "The remaining notes are on the crystal's structure and ground state.", "The gap in r²SCAN is typically 20 to 30% too narrow, by our tests."], "caution": "Some of these results are doubtful; see the notes after them.", "values": {"static_permittivity": 13.0, "electronic_permittivity": 5.38, "ionic_permittivity": 7.67, "refractive_index": 2.32, "principal_refractive_indices": [2.245, 2.337, 2.371], "birefringence": 0.126, "reflectance_below_the_gap": 0.158, "electronic_polarisability_Å3_per_formula_unit": 19.9, "static_permittivity_tensor": [[12.8, 0, 0], [0, 9.85, 0], [0, 0, 16.5]], "electronic_permittivity_tensor": [[5.62, 0, 0], [0, 5.04, 0], [0, 0, 5.46]], "born_charges_e": [{"site": "Ca", "mean": 2.24, "tensor": [[1.99, 0.21, -0.02], [0.07, 2.49, -0.02], [-0.2, -0.15, 2.26]]}, {"site": "La", "mean": 3.86, "tensor": [[4.42, 0, 0], [0, 3.26, -0.06], [0, -0.71, 3.9]]}, {"site": "Ta", "mean": 3.22, "tensor": [[3.9, 0, 0], [0, 2.53, -0.27], [0, 0.12, 3.22]]}, {"site": "N1", "mean": -2.73, "tensor": [[-1.75, 0, 0], [0, -3.27, -0.32], [0, -0.63, -3.18]]}, {"site": "N2", "mean": -2.81, "tensor": [[-1.82, 0, 0], [0, -2.32, 0.24], [0, 0.5, -4.29]]}, {"site": "N3", "mean": -3.01, "tensor": [[-4.36, -0.5, 0.32], [-0.47, -2.58, 0.26], [0.54, 0.27, -2.09]]}], "infrared_active_frequencies_cm-1": [100, 106, 126, 132, 137, 149, 171, 193, 207, 212, 228, 234, 237, 258, 270, 286, 288, 303, 316, 343, 356, 385, 394, 406, 442, 488, 496, 512, 587, 591, 627, 638, 669, 795, 798], "permittivity_that_each_adds": [0.0, 0.02, 0.04, 0.17, 0.22, 1.37, 0.24, 0.06, 0.42, 0.56, 0.17, 0.14, 0.07, 0.0, 0.14, 0.01, 0.04, 0.34, 0.11, 0.69, 0.03, 0.0, 0.27, 0.06, 0.66, 0.03, 0.17, 0.01, 0.83, 0.0, 0.46, 0.26, 0.08, 0.01, 0.0], "other_optical_frequencies_cm-1": [64, 141, 154, 194, 243, 294, 338, 403, 503, 628], "highest_polar_longitudinal_frequency_cm-1": 799}, "structure": {"cell": {"a": 7.709, "b": 6.746, "c": 5.414}, "sites": [["Ca", "4b", 0.2468, 0.1661, 0], ["La", "2a", 0, 0.3498, 0.4983], ["Ta", "2a", 0, 0.6813, 0.0288], ["N", "2a", 0, 0.3929, 0.9641], ["N", "2a", 0, 0.6822, 0.3834], ["N", "4b", 0.2187, 0.8173, 0.9446]], "relaxed_in": "r²SCAN", "starting_structure": "a calculated one from the Alexandria database"}, "ground_state": {"method": "r²SCAN", "program": "dft", "energy_above_hull_meV_per_atom": 0, "magnetic_order": "none"}, "notes_on_the_results": {"notes": ["The k-mesh may be coarse for the vibrations. It wasn't refined further, since a small error in their forces would change the static permittivity by under 4%.", "Of the 7.67 that the ions add to the mean permittivity, 1.37 comes from the vibration at 149 cm⁻¹ (kinetic energy 52% La, 31% Ta and 13% N), 0.83 from that at 587 cm⁻¹ (91% N) and 0.69 from that at 343 cm⁻¹ (85% N and 11% Ta). The lowest vibration that adds 0.1 or more is at 132 cm⁻¹ (51% Ta and 32% La), and adds 0.17. The polar vibrations' mean frequency, weighted by what each adds and taken over inverse squares, is 228 cm⁻¹.", "The lowest optical vibration's kinetic energy is 48% La, 31% Ta and 13% N, and the highest one's 99% N."]}, "run_times": {"this_property": ["r²SCAN DFPT Γ-point phonons, permittivity and Born charges with their ground state (16 atoms, 48 k-points, further k-points of its own for the field's response): 55 s on 16 vCPUs (AMD EPYC)."]}}